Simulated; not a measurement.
{"formula": "Ti3MoIr", "space_group": "Cmcm", "property": "magnetic moments under pressure", "method": {"name": "r²SCAN, from cells of slightly less and more volume with the shape and atoms relaxed, at 0 K", "program": "dft", "known_error": "In our tests of r²SCAN on three strongly magnetic metals, the net moment's fall with pressure was within 12% of the measured one in two of them, but three times too small in YFe₂, and in 29 crystals whose d ln m/d ln V was 1 or more, another meta-GGA found no magnetic order in half, and typically differed by a factor of two in the rest."}, "notes": ["The values leave out spin–orbit coupling.", "The remaining notes are on the crystal's structure and ground state.", "r²SCAN can give a metal moments that are too large, or that the real one lacks, and can choose the wrong order."], "values": {"log_moment_slope_with_log_volume": 1.67, "hydrostatic_bulk_modulus_GPa": 177}, "structure": {"cell": {"a": 4.439, "b": 15.83, "c": 4.44}, "sites": [["Ti", "4c", 0, 0.0589, 0.25], ["Ti", "4c", 0, 0.2499, 0.25], ["Ti", "4c", 0, 0.4406, 0.25], ["Mo", "4c", 0, 0.8499, 0.25], ["Ir", "4c", 0, 0.6501, 0.25]], "relaxed_in": "r²SCAN", "starting_structure": "a calculated one from the Alexandria database"}, "ground_state": {"method": "r²SCAN", "program": "dft", "energy_above_hull_meV_per_atom": 0, "magnetic_order": "antiferromagnetic"}, "notes_on_the_results": {"notes": ["With 2% less and more volume (steps of 0.02 in ln V), and the shape and atoms relaxed, in the same magnetic order, the pressure changes by +3.68 and −3.40 GPa, which is a bulk modulus of 177 GPa. Each 1% of volume changes a by 0.28%, b by 0.43% and c by 0.29%.", "The integral of the spin density's size, which is 0.33 μB per atom, changes by −3.76% when squeezed and by +2.93% when stretched, so d ln m/d ln V is 1.67."]}, "run_times": {"this_property": ["r²SCAN relaxation in a fixed cell, 6 runs (20 atoms, 324 k-points, spin-polarised): from 44 s to 79 s (both of those: 4 steps) on 16 vCPUs (AMD EPYC), summing to 6.2 min."]}}